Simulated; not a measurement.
{"formula": "CrSbS4", "space_group": "C2/m", "property": "magnetic ground state among collinear orders", "method": {"name": "r²SCAN+rVV10", "program": "dft", "known_error": "On insulators without a U in our tests, it told rightly whether a magnet has a net moment or is an antiferromagnet in 124 of 135, missed measured ordered moments by 0.4 μB on average, and gave an order to 9 of 22 that really have none. Its competing phases and elements may have used one too. Put on one zero, their energies agreed within 0.13 meV per atom in nine of ten, but about one magnetic run in fifty ended in another state."}, "notes": ["The moments are spins alone, and a site's is that within a sphere whose radius is about 0.4 of its atom's shortest bond.", "A label such as S1 counts that element's sites, in the structure's order.", "The values with spin–orbit coupling rest on a further run, with no atom moved and the spins started along c. All the others leave it out.", "Without a U, the gap in r²SCAN+rVV10 of a compound with moments on an open d shell can be several times too narrow."], "caution": "Some of these results are doubtful; see the notes after them.", "values": {"magnetic_order": "antiferromagnetic", "kind_of_order_is_decided_in_this_method": true, "net_moment_μB_per_formula_unit": 0.0, "site_moments_μB": {"Cr": [2.67, -2.67], "S1": [0.05, -0.05], "S2": [0.08, -0.08]}, "with_spin_orbit": {"sizes_of_spin_moments_μB": {"Cr": 2.67}}, "without_it_on_the_same_k_points": {"sizes_of_spin_moments_μB": {"Cr": 2.68}}, "list_of_orders": [{"order": "the ground state's order (spins opposed in none of the Cr–Cr pairs at 3.55 Å, all at 6.11 Å and none at 6.16 Å)", "energy_meV_per_magnetic_atom": -44}, {"order": "spins opposed in none of the Cr–Cr pairs at 3.55 Å, all at 6.11 Å and half at 6.16 Å", "energy_meV_per_magnetic_atom": -44}, {"order": "spins opposed in none of the Cr–Cr pairs at 3.55 Å, all at 6.11 Å and all at 6.16 Å", "energy_meV_per_magnetic_atom": -44}, {"order": "spins opposed in half of the Cr–Cr pairs at 3.55 Å, all at 6.11 Å and 3/4 at 6.16 Å", "energy_meV_per_magnetic_atom": -32}, {"order": "spins opposed in all of the Cr–Cr pairs at 3.55 Å, all at 6.11 Å and half at 6.16 Å", "energy_meV_per_magnetic_atom": -14.4}, {"order": "parallel spins", "energy_meV_per_magnetic_atom": 0}]}, "structure": {"cell": {"a": 11.88, "b": 3.547, "c": 6.092, "beta": 99.84}, "sites": [["Cr", "2a", 0, 0, 0], ["Sb", "2d", 0, 0.5, 0.5], ["S", "4i", 0.1228, 0, 0.3585], ["S", "4i", 0.3854, 0, 0.1198]], "relaxed_in": "r²SCAN+rVV10", "starting_structure": "a calculated one from the Alexandria database"}, "ground_state": {"method": "r²SCAN+rVV10", "program": "dft", "energy_above_hull_meV_per_atom": 19}, "notes_on_the_results": {"notes": ["By their coarse meshes of k-points, the list's energies can be several meV off.", "Spins are parallel out to 3.55 Å, and opposed in all of the Cr–Cr pairs at 6.09 Å and in none at 6.20 Å. The spins form alternating (001) layers, 6.0 Å apart.", "This is the lowest state found from 13 collinear starts. The list's distances and energies, per Cr, are from rougher runs with fewer k-points, on the structure relaxed from parallel spins. With the two compared states relaxed and with the full k-points, this state lies 45 meV per Cr below parallel spins. The list leaves out further states, from +0.2 up. In the list, the state at 0 is a metal."]}}